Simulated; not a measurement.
{"formula": "YTa3N6", "space_group": "P2_1/m", "property": "Seebeck coefficient against doping and temperature", "of": {"carriers": "holes"}, "method": {"name": "Boltzmann equation at a constant relaxation time, on r²SCAN's bands with spin–orbit coupling", "program": "The DFT code and BoltzTraP2 26.3.1", "known_error": "In our tests on 18 doped crystals with gaps under 1 eV in r²SCAN, it missed 76 measured coefficients by 24 μV/K in the median, and nine in ten by under 100. Our checks add no k-points between the lines that a note describes, so a value can occasionally be off by several times what they show, above all where many bands cross near an edge, as in a supercell."}, "notes": ["Each mass is that of one parabolic band with as many holes and the same conductivity or Seebeck coefficient. Those are of the holes alone, and count the undoped crystal's own among them.", "The values without an axis are for grains of all orientations side by side. In so low a symmetry the axes are the conductivity's principal ones, which are found anew at each doping and temperature.", "While one sign of carrier conducts, the coefficient depends on how the relaxation time changes with energy, and not on its length. The second set of values has scattering in proportion to the density of states, which in doped crystals missed measurements by more, nearly always falling short, and sometimes had the wrong sign.", "Doping only moves the Fermi level in the static crystal's bands, which is crude at 10²¹ per cm³. Phonon drag and polarons are left out, and whether the crystal can be so doped or so heated isn't calculated."], "caution": "Some of these results are doubtful; see the notes after them.", "structure": {"cell": {"a": 8.531, "b": 3.151, "c": 8.862, "beta": 107.64}, "sites": [["Y", "2e", 0.0761, 0.25, 0.1959], ["Ta", "2e", 0.1641, 0.25, 0.5853], ["Ta", "2e", 0.4849, 0.25, 0.3273], ["Ta", "2e", 0.6807, 0.25, 0.0098], ["N", "2e", 0.1389, 0.25, 0.9496], ["N", "2e", 0.3866, 0.25, 0.5332], ["N", "2e", 0.4719, 0.25, 0.0956], ["N", "2e", 0.6928, 0.25, 0.767], ["N", "2e", 0.7542, 0.25, 0.2732], ["N", "2e", 0.9259, 0.25, 0.5918]], "relaxed_in": "r²SCAN", "starting_structure": "a calculated one from the Alexandria database"}, "values": {"net_doping_per_cm3": [1e+18, 1e+19, 1e+20, 1e+21], "seebeck_coefficient_microvolt_per_K": {"300 K": [517, 324, 160, 55], "600 K": [637, 443, 254, 101], "900 K": [148, 486, 314, 142]}, "seebeck_coefficient_with_scattering_by_density_of_states_microvolt_per_K": {"300 K": [417, 229, 87, 2], "600 K": [536, 344, 161, 31], "900 K": [-105, 373, 221, 65]}, "seebeck_coefficient_by_axis_microvolt_per_K": {"best conducting": {"300 K": [510, 317, 153, 53], "600 K": [630, 437, 249, 103], "900 K": [67, 479, 314, 147]}, "second": {"300 K": [523, 330, 161, 57], "600 K": [638, 444, 255, 106], "900 K": [92, 486, 317, 146]}, "third": {"300 K": [521, 329, 169, 55], "600 K": [647, 451, 261, 92], "900 K": [446, 497, 310, 128]}}, "conductivity_over_relaxation_time_1e18_per_ohm_m_s": {"300 K": [0.033, 0.32, 3.1, 21], "600 K": [0.027, 0.26, 2.5, 19], "900 K": [0.056, 0.21, 2.0, 16]}, "conductivity_over_relaxation_time_by_axis_1e18_per_ohm_m_s": {"best conducting": {"300 K": [0.044, 0.43, 4.0, 25], "600 K": [0.034, 0.33, 3.2, 22], "900 K": [0.077, 0.27, 2.5, 20]}, "second": {"300 K": [0.03, 0.3, 3.0, 21], "600 K": [0.025, 0.25, 2.4, 18], "900 K": [0.059, 0.21, 2.0, 16]}, "third": {"300 K": [0.024, 0.23, 2.3, 19], "600 K": [0.021, 0.2, 2.0, 15], "900 K": [0.032, 0.17, 1.6, 13]}}, "undoped_seebeck_coefficient_microvolt_per_K": {"600 K": -131, "900 K": -117}, "undoped_seebeck_coefficient_with_scattering_by_density_of_states_microvolt_per_K": {"600 K": -315, "900 K": -306}, "undoped_seebeck_coefficient_by_axis_microvolt_per_K": {"best conducting": {"600 K": -219, "900 K": -195}, "second": {"600 K": -237, "900 K": -169}, "third": {"600 K": 412, "900 K": 266}}, "undoped_conductivity_over_relaxation_time_1e18_per_ohm_m_s": {"600 K": 0.0022, "900 K": 0.056}, "undoped_conductivity_over_relaxation_time_by_axis_1e18_per_ohm_m_s": {"best conducting": {"600 K": 0.0032, "900 K": 0.082}, "second": {"600 K": 0.0025, "900 K": 0.062}, "third": {"600 K": 0.001, "900 K": 0.025}}, "undoped_carriers_of_each_sign_per_cm3": {"600 K": 3.4e+16, "900 K": 1e+18}, "fermi_level_below_the_valence_band_top_eV": {"300 K": [-0.08, -0.02, 0.06, 0.21], "600 K": [-0.24, -0.12, 0.01, 0.19], "900 K": [-0.39, -0.25, -0.07, 0.15]}, "conductivity_mass_in_electron_masses": {"300 K": [0.87, 0.87, 0.92, 1.3], "600 K": [1.1, 1.1, 1.1, 1.5], "900 K": [1.4, 1.4, 1.4, 1.7]}, "seebeck_mass_in_electron_masses": {"300 K": [1.2, 1.2, 1.4, 1.9], "600 K": [1.6, 1.6, 1.6, 1.8], "900 K": [1.7, 1.7, 1.8, 1.9]}, "highest_power_factor_over_relaxation_time_1e10_W_per_m_K2_s": {"300 K": 8.8, "600 K": 22, "900 K": 33}, "doping_at_that_power_factor_per_cm3": {"300 K": 3e+20, "600 K": 4e+20, "900 K": 7e+20}, "seebeck_coefficient_at_that_power_factor_microvolt_per_K": {"300 K": 98, "600 K": 149, "900 K": 165}, "with_a_coefficient_of_at_least_100_microvolt_per_K": {"highest_power_factor_over_relaxation_time_1e10_W_per_m_K2_s": {"300 K": 8.8}, "doping_at_that_power_factor_per_cm3": {"300 K": 3e+20}, "seebeck_coefficient_at_that_power_factor_microvolt_per_K": {"300 K": 101}}, "gap_of_these_bands_eV": 0.82}, "ground_state": {"method": "r²SCAN", "program": "dft", "energy_above_hull_meV_per_atom": 58, "magnetic_order": "none"}, "notes_on_the_results": {"notes": ["The undoped crystal's own electrons and holes change the coefficient by 10 μV/K or more up to 10¹⁹ per cm³ at 900 K, and the second set's often at heavier doping and lower temperature too. Those values hang on the gap, and on giving electrons and holes the same relaxation time. r²SCAN usually makes a gap too narrow. HSE06 gives these bands a gap of 1.29 eV.", "The bands have a gap of 0.82 eV, against a gap of 0.84 eV without spin–orbit coupling.", "Within 0.3 eV of their top, the valence bands have maxima at Γ (one valley), at Γ (one valley, 0.06 eV lower) and at a point near k = (0.5, 0.13, 0) (2 valleys, 0.15 eV lower). Here k is in the reciprocal axes of the conventional cell. Valleys with a barrier of under 15 meV between them count as one. Where two bands cross, the interpolation can make the crossing look like a valley.", "The sums count the calculated bands' states within 1.2 eV of the band edges, with BoltzTraP2's limit on the Fermi function's argument (fd._FD_XMAX) set to 60. For the second set, our script finds the mean squared velocity at each energy in bins of 0.005 meV, on up to eight randomly shifted k-meshes.", "BoltzTraP2 interpolated the bands from 621 k-points that symmetry leaves distinct, and misses further points near the edges by about 1 meV. The crystal's lattice planes lie up to 8.4 Å apart, so each k-point near a band edge was put on a line of 12 across the zone, at right angles to those planes. As a check, the sums were repeated with lines of half as many, and with a Fourier series that is smoother from one line to the next, each time with other random shifts. That changes the given tables of Seebeck coefficients and conductivities by 3% or less, with a coefficient's size taken as at least 86 μV/K and at most 500.", "The undoped values hang on the gap, and the coefficient above all on the assumption that electrons and holes have the same relaxation time. At 600 K they hold only for a perfect crystal, since a real one's defects can outnumber so few carriers. At 300 K so few carriers cross the gap that they aren't given.", "The highest power factor is sought among the dopings of 10¹⁷ to 10²¹ per cm³ that give the coefficient the carriers' own sign, and leave the Fermi level within 0.5 eV of the gap. At 300 K its coefficient is under 100 μV/K in size, so the carriers' own conduction of heat would leave a poor thermoelectric.", "The remaining notes are on the crystal's structure and ground state.", "At its size, the gap in r²SCAN is typically 20 to 40% too narrow, by our tests, and can be under half the real one."]}, "run_times": {"this_property": ["r²SCAN+SOC single point with band energies, 3 runs (20 atoms, 84 k-points): from 28 s (bands at 56 k-points) to 41 s (bands at 107 k-points) on 16 vCPUs (AMD EPYC), summing to 1.8 min.", "r²SCAN+SOC single point with band energies, 2 runs (20 atoms, 84 k-points, bands at 206 k-points): 2.2 to 3.9 min each on 16 vCPUs (Intel Xeon).", "BoltzTraP2, band interpolation and Boltzmann transport, 3 runs (20 atoms, 12 bands): from 15 s (621 irreducible k-points) to 22 s (425 irreducible k-points) on 4 vCPUs (AMD EPYC), summing to 59 s.", "BoltzTraP2, band interpolation and search for valleys (20 atoms, 12 bands, 215 irreducible k-points): 3 s on 4 vCPUs (Intel Xeon).", "Together these used 2.2 vCPU-hours."]}}